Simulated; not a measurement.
{"formula": "BaFeAl4", "space_group": "Pmma", "property": "relaxed structure and formation energy", "method": {"name": "r²SCAN", "program": "dft", "known_error": "On magnetic metals in our tests, it missed measured formation enthalpies by 0.08 eV per atom and volumes by 2% on average. Its competing phases and elements may have used any of our builds. Put on one zero, their energies agreed within 0.13 meV per atom in nine of ten, but about one magnetic run in fifty ended in another state."}, "notes": ["A learned potential took the relaxation's first steps, and DFT finished it. No distortion of lower symmetry was looked for, except any that an order of spins or orbitals brings, so the crystal may be unstable against one.", "The hull is built from a list of measured and predicted phases of these elements, in the same method. Most of those were relaxed by a learned potential and then loosely by DFT, which in a few left the potential's cell as it was.", "In our tests the cohesive energies of 22 transition metals missed by 0.4 eV per atom on average, and a compound carries its elements' errors in proportion.", "The states at the Fermi level are averaged over about 0.1 eV.", "A label such as Al1 counts that element's sites, in the structure's order.", "The formation energy is relative to bcc Ba, ferromagnetic bcc Fe and fcc Al.", "Our list of phases has no other structure of this formula, so none was compared.", "r²SCAN puts the magnetic metals Cr, Fe and Co too low in energy beside many of their compounds, so one that has been made can seem unstable, most of all where that element is among its competing phases. In our tests, the formation energies of CoSb, Co₂P, Zr₂Co, HfCo₂, FeGe, FeSi and Cr₃Si lay about 0.1 to 0.2 eV per atom above measured ones, but those of Pt's alloys with Cr or Fe (CrPt₃, FePt, FePt₃ and Fe₃Pt) lay about as far below.", "r²SCAN can give a metal moments that are too large, or that the real one lacks, and can choose the wrong order."], "structure": {"cell": {"a": 7.934, "b": 4.026, "c": 7.947}, "sites": [["Ba", "2e", 0.25, 0, 0.4032], ["Fe", "2e", 0.25, 0, 0.8413], ["Al", "2a", 0, 0, 0], ["Al", "2f", 0.25, 0.5, 0.0531], ["Al", "4j", 0.0742, 0.5, 0.7584]], "relaxed_in": "r²SCAN", "before_relaxation": {"source": "a calculated one from the Alexandria database", "space_group": "Pmma", "cell": {"a": 7.875, "b": 4.051, "c": 7.898}, "sites": [["Ba", "2e", 0.25, 0, 0.4008], ["Fe", "2e", 0.25, 0, 0.8407], ["Al", "2a", 0, 0, 0], ["Al", "2f", 0.25, 0.5, 0.0534], ["Al", "4j", 0.0779, 0.5, 0.7572]]}}, "values": {"formation_energy_eV_per_atom": -0.215, "energy_above_hull_meV_per_atom": 59, "cohesive_energy_eV_per_atom": 3.73, "band_gap_eV": 0.0, "states_at_fermi_level_per_eV_per_atom": 0.56, "unenhanced_sommerfeld_coefficient_mJ_per_K2_per_mol_of_atoms": 1.32, "density_g_per_cm3": 3.94, "volume_Å3_per_atom": 21.15, "magnetic_order": "antiferromagnetic", "kind_of_order_is_decided_in_this_method": true, "net_moment_μB_per_formula_unit": 0.0, "dimensions_of_bonding": 3, "is_polar": false, "nearest_neighbours_Å": {"Fe–Al": 2.35, "Ba–Al": 3.43}, "neighbours": {"Ba": "12 Al at 3.43 to 3.77 Å, 1 Fe at 3.48 Å and 4 Ba (2 at 4.03 and 2 at 4.25 Å)", "Fe": "8 Al (2 at 2.35, 4 at 2.54 and 2 at 2.62 Å) and 1 Ba at 3.48 Å", "Al1": "2 Fe at 2.35 Å (180° apart), 8 Al (4 at 2.84 and 4 at 2.86 Å) and 2 Ba at 3.77 Å", "Al2": "2 Fe at 2.62 Å, 8 Al (2 at 2.73, 4 at 2.86 and 2 at 2.98 Å) and 2 Ba at 3.43 Å", "Al3": "2 Fe at 2.54 Å, 5 Al at 2.73 to 2.98 Å and 4 Ba (2 at 3.51 and 2 at 3.74 Å)"}, "lowest_mixture_of_other_formulas": [{"formula": "Ba21Al40", "space_group": "P31m", "share_of_atoms": 0.401, "formation_energy_eV_per_atom": -0.298, "structure_is_from": "the Materials Project"}, {"formula": "BaFe2Al9", "space_group": "P6/mmm", "share_of_atoms": 0.344, "formation_energy_eV_per_atom": -0.265, "structure_is_from": "the Materials Project"}, {"formula": "Fe3Al4", "space_group": "C2/m", "share_of_atoms": 0.255, "formation_energy_eV_per_atom": -0.251, "structure_is_by_analogy": true}], "energy_above_that_mixture_meV_per_atom": 59}, "run_times": {"relaxation_and_ground_state": ["The learned potential PET-OMat, first guess at the structure, which DFT may not use (12 atoms): 9 s on 4 vCPUs (Intel Xeon).", "r²SCAN single point, 2 runs (12 atoms): 10 s (32 k-points, spin-polarised) and 16 s (192 k-points, light settings) on 4 vCPUs (Intel Xeon).", "r²SCAN single point, 21 runs (spin-polarised): from 8 s (12 atoms, 180 k-points, light settings) to 18 s (24 atoms, 96 k-points, light settings) on 16 vCPUs, summing to 4.0 min.", "r²SCAN relaxation, 3 runs (spin-polarised): from 15 s (12 atoms, 160 k-points, 5 steps) to 26 s (24 atoms, 96 k-points, 7 steps) on 16 vCPUs (AMD EPYC), summing to 63 s.", "r²SCAN single point with band energies (24 atoms, 200 k-points, bands at 110 k-points, spin-polarised): 32 s on 16 vCPUs (AMD EPYC).", "Together these used 92 vCPU-minutes."]}}